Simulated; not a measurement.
{"formula": "YSc(BO3)2", "space_group": "R-3", "property": "Bader charges", "method": {"name": "r²SCAN, with Bader's analysis of the density", "program": "our DFT code", "known_error": "In our tests on over 100 crystals, our DFT code's and VASP's mean charges of an element differed by 0.01 e in the median, and by about 0.3 e at most, in perchlorates, where our DFT code's match a calculation with all the electrons."}, "notes": ["A Bader charge is not an oxidation state: in a salt it's usually smaller, and in an alloy it also counts how the atoms share the space.", "Our own script averages the atoms' charges, and gives any maximum of the density on a bond between two like atoms of a non-metal or metalloid to those atoms.", "The remaining notes are on the crystal's structure and ground state.", "The gap in r²SCAN is typically 20 to 30% too narrow, by our tests."], "structure": {"cell": {"a": 4.869, "c": 15.94}, "sites": [["Y", "3a", 0, 0, 0], ["Sc", "3b", 0, 0, 0.5], ["B", "6c", 0, 0, 0.245], ["O", "18f", 0.0194, 0.292, 0.2463]], "relaxed_in": "r²SCAN", "starting_structure": "a calculated one from the Materials Project"}, "values": {"mean_charges_e": {"Y": 2.34, "Sc": 2.19, "B": 2.42, "O": -1.56}, "mean_basin_volumes_Å3": {"Y": 12.5, "Sc": 8.4, "B": 1.5, "O": 14.2}}, "ground_state": {"method": "r²SCAN", "program": "our DFT code", "energy_above_hull_meV_per_atom": 11, "magnetic_order": "none"}, "run_times": {"this_property": ["Our DFT code, r²SCAN single point with Bader charges (10 atoms, 432 k-points): 14 s on 4 vCPUs (AMD EPYC)."]}}